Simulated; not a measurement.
{"formula": "Fe2MoAl", "space_group": "P4/mmm", "property": "magnetic ground state among collinear orders", "method": {"name": "r²SCAN", "program": "dft", "known_error": "On metals of V to Ni other than oxides and halides in our tests, it told rightly whether a magnet has a net moment or is an antiferromagnet in 82 of 96, made strong magnets' net moments 14% too large on average, and gave moments to 13 of 22 that have no magnetic order. Its competing phases and elements may have used any of our builds. Put on one zero, their energies agreed within 0.13 meV per atom in nine of ten, but about one magnetic run in fifty ended in another state."}, "notes": ["The moments are spins alone, and a site's is that within a sphere whose radius is about 0.4 of its atom's shortest bond.", "r²SCAN puts the magnetic metals Cr, Fe and Co too low in energy beside many of their compounds, so one that has been made can seem unstable, most of all where that element is among its competing phases.", "Plain r²SCAN's moments in the antiferromagnetic metals that we tested were about right where the measured ones are large, but 1 to 2 μB too high where those are about 2 μB or less. Plain r²SCAN also gives moments, small or large, to many metals that have no magnetic order."], "caution": "Some of these results are doubtful; see the notes after them.", "structure": {"cell": {"a": 3.017, "c": 5.802}, "sites": [["Fe", "2g", 0, 0, 0.2519], ["Mo", "1c", 0.5, 0.5, 0], ["Al", "1d", 0.5, 0.5, 0.5]], "relaxed_in": "r²SCAN", "starting_structure": "a calculated one from the Alexandria database"}, "values": {"magnetic_order": "antiferromagnetic", "kind_of_order_is_decided_in_this_method": true, "net_moment_μB_per_formula_unit": 0.0, "site_moments_μB": {"Fe": [2.42, -2.42]}, "list_of_orders": [{"order": "the ground state's order (spins opposed in none of the Fe–Fe pairs at 2.88 Å, none at 2.92 Å and 3/4 at 3.02 Å)", "energy_meV_per_magnetic_atom": -166}, {"order": "spins opposed in none of the Fe–Fe pairs at 2.88 Å, none at 2.92 Å and half at 3.02 Å", "energy_meV_per_magnetic_atom": -156}, {"order": "spins opposed in none of the Fe–Fe pairs at 2.88 Å, none at 2.92 Å and all at 3.02 Å", "energy_meV_per_magnetic_atom": -149}, {"order": "spins opposed in none of the Fe–Fe pairs at 2.88 Å, all at 2.92 Å and all at 3.02 Å", "energy_meV_per_magnetic_atom": -137}, {"order": "spins opposed in all of the Fe–Fe pairs at 2.88 Å, none at 2.92 Å and all at 3.02 Å (1.8 μB on Fe)", "energy_meV_per_magnetic_atom": -61}, {"order": "parallel spins", "energy_meV_per_magnetic_atom": 0}]}, "ground_state": {"method": "r²SCAN", "program": "dft", "energy_above_hull_meV_per_atom": 174}, "notes_on_the_results": {"notes": ["By their coarse meshes of k-points, the list's energies can be several meV off.", "Another structure of this formula, one from the Materials Project in space group Fm-3m, lies 75 meV per atom below the crystal.", "Spins are parallel out to 2.92 Å, and opposed in 3/4 of the Fe–Fe pairs at 3.02 Å and in 3/4 at 4.17 Å. The spins form (210) layers 1.3 Å apart, two up and two down.", "This is the lowest state found from 30 collinear starts. The list's distances and energies, per Fe, are from rougher runs with fewer k-points, on one structure close to the final one. With the two compared states relaxed and with the full k-points, this state lies 140 meV per Fe below parallel spins. The list leaves out further states, from −120 up.", "In its magnetic order, a distortion strains the crystal by up to 1.5%, which is averaged out in the structure that is given."]}}